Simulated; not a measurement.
{"formula": "K2Ti6O13", "space_group": "C2/m", "property": "the gap in a hybrid made for molecules, with unscreened exchange at long range", "method": {"name": "a long-range corrected hybrid, starting from the crystal as relaxed in r²SCAN", "program": "dft", "settings": {"hybrid": "LC-wPBE"}, "run_in": "LC-ωPBE", "as_run": ["The DFT code calculated the crystal as relaxed in r²SCAN, with no atom moved, in LC-ωPBE, which has no exact exchange at short range and 100% at long range, on PBE."], "in_general": "CAM-B3LYP (Yanai et al., 2004) and LC-ωPBE (Vydrov and Scuseria, 2006) lack a crystal's screening. Spin–orbit coupling and zero-point motion are left out. Allowing for those, in our tests CAM-B3LYP's gaps were 1 to 3 eV too wide in semiconductors and main-group oxides, and LC-ωPBE's 4 to 5, reaching 5 and 7 with partly filled d shells. CAM-B3LYP was within about 1 eV in alkali halides and alkaline-earth fluorides. The DFT code gives the levels and the moments. Our own scripts find the band edges, taking levels between the k-mesh's points from a like hybrid of shorter range."}, "notes": ["The DFT code calculated the crystal as relaxed in r²SCAN, with no atom moved, in LC-ωPBE, which has no exact exchange at short range and 100% at long range, on PBE."], "structure": {"cell": {"a": 15.625, "b": 3.787, "c": 9.138, "beta": 99.81}, "sites": [["K", "4i", 0.4545, 0, 0.2448], ["Ti", "4i", 0.1146, 0, 0.0965], ["Ti", "4i", 0.1709, 0, 0.4376], ["Ti", "4i", 0.2319, 0, 0.7761], ["O", "2a", 0, 0, 0], ["O", "4i", 0.0779, 0, 0.2908], ["O", "4i", 0.1346, 0, 0.6159], ["O", "4i", 0.1669, 0, 0.9157], ["O", "4i", 0.2392, 0, 0.2406], ["O", "4i", 0.2965, 0, 0.5716], ["O", "4i", 0.3581, 0, 0.887]], "relaxed_in": "r²SCAN", "starting_structure": "a measured one from the Crystallography Open Database"}, "values": {"band_gap_by_LC-ωPBE_in_eV": 9.93}, "notes_on_the_results": {"notes": ["Band gap (LC-ωPBE): 9.93 eV, indirect, from the zone-boundary point k = (0.5, 0.5, −0.5) to a point near k = (1, 0.2, 0). The least direct gap is 10.00 eV, at a point near k = (1, 0.38, 0). r²SCAN's own gap is 3.29 eV, from the zone-boundary point k = (0.5, 0.5, −0.5) to Γ, and its least direct gap is 3.37 eV. Here k is in the reciprocal axes of the conventional cell."]}, "run_times": {"this_calculation": ["LC-ωPBE single point (21 atoms, 25 k-points): 39 s on 16 vCPUs (AMD EPYC).", "The DFT code, double-range-separated hybrid single point with band energies (21 atoms, 25 k-points, bands at 8 k-points): 2.7 min on 16 vCPUs (AMD EPYC).", "Together these used 53 vCPU-minutes."]}}